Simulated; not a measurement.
{"formula": "Pd3Pt4Al2", "space_group": "C2/m", "property": "optical response and colour of a metal", "method": {"name": "r²SCAN", "program": "dft", "known_error": "In our tests on 21 metals, its reflectance near 633 nm missed the measured one by 4 percentage points in the median, but by 19 to 28 in copper, TiN and AuAl₂, and in an earlier test by 38 in VN."}, "notes": ["The spectrum is that of independent particles, without local fields or spin–orbit coupling. The free electrons' damping isn't calculated, but taken as 0.1 eV. The transitions between bands are smeared by 0.1 eV, and their lifetimes, which would smooth peaks and dips, are left out.", "A reflectance is a flat surface's at normal incidence, and the colour is that of its mirror reflection in daylight. They and ε are means over polarisations. The film is free-standing and has that mean ε, and the sunlight is AM1.5G. The sphere is far smaller than the wavelength, and a value for a range is a mean over photon energy.", "The lowest plasmon is taken as the first energy at which ε₁ rises through zero with an ε₂ under 2, or under 5 if that zero is sharp. The strongest peak of energy loss can lie far higher. Over 8 eV ε₁ often grazes zero, so the plasmon can be many eV wide, and another zero could have counted. Its energy hasn't been tested against measurement."], "structure": {"cell": {"a": 8.55, "b": 3.966, "c": 8.173, "beta": 106.81}, "sites": [["Pd", "2a", 0, 0, 0], ["Pd", "4i", 0.3338, 0, 0.4525], ["Pt", "4i", 0.0037, 0, 0.6704], ["Pt", "4i", 0.3335, 0, 0.1107], ["Al", "4i", 0.3336, 0, 0.781]], "relaxed_in": "r²SCAN", "starting_structure": "a calculated one from the Alexandria database"}, "values": {"unscreened_plasma_energy_of_free_electrons_eV": 4.23, "least_unscreened_plasma_energy_over_polarisations_eV": 3.77, "polarisation_of_plasmon_and_onset": "in the direction in which the crystal conducts best", "lowest_plasmon_eV": 22.05, "interband_onset_eV": null, "reflectance_percent": {"450 nm": 59, "550 nm": 65, "633 nm": 65, "650 nm": 65}, "permittivity_at_633_nm": {"ε1": -8.8, "ε2": 28}, "interband_ε2": {"0.5 eV": 90, "0.75 eV": 57, "1 eV": 45, "1.25 eV": 37, "1.5 eV": 35, "2 eV": 27, "3 eV": 13, "5 eV": 5.1}, "plasmonic_quality_−ε1/ε2_at_633_nm": 0.32, "colour_CIELAB": {"L*": 84, "a*": -1, "b*": 4, "C*": 4}, "sunlight_absorbed_by_an_opaque_piece_percent": 34, "daylight_through_a_10_nm_film_percent": 18, "width_of_hyperbolic_range_eV": 0.0, "absorption_of_a_small_sphere_in_water_um2_per_um3": {"400 to 700 nm": 15, "700 to 1350 nm": 3.9}, "mean_interband_ε2_from_800_to_2500_nm": 49}, "ground_state": {"method": "r²SCAN", "program": "dft", "energy_above_hull_meV_per_atom": 54, "magnetic_order": "none"}, "notes_on_the_results": {"notes": ["The free electrons' plasma energy is 4.23 eV (4.9 at 20° from a, 3.9 at 37° from c and 3.8 along b). The plasmon is given for light polarised in the direction in which the crystal conducts best. That polarisation's ε₁ first rises through zero at 5.20 eV, but with an ε₂ of 5.0 that is too damped to count as a plasmon. With such a loss a zero counts only if its width is under a fifth of its energy, and this one's width is 4.28 eV. The lowest zero that is sharp, or has little loss, is the plasmon at 22.05 eV.", "For light polarised in the direction in which the crystal conducts best, the ε₂ of the transitions between bands is already over 1 at 0.3 eV, the lowest energy that is looked at, so no onset is given. A clear window, in which it stays under 1 just above the plasmon, is looked for only where the plasmon lies under 5 eV.", "At 633 nm, depending on the polarisation, the reflectance runs from 63 to 67%, a contrast of 4 points.", "The absorption of a small sphere of it in water has no strong, clear peak between 0.5 and 5 eV, but rises to 79 μm² per μm³ by 5 eV. The sphere's plasmon needs ε₁ near −3.5 and a small ε₂.", "From 7.37 eV to 8 eV, the highest that is looked at, ε₁ is negative for one polarisation and positive for another, and that is the widest of several such stretches. But to count as hyperbolic it has to be larger in size than ε₂ in both, and no such range is 0.05 eV wide. Within that stretch it comes nearest at 7.52 eV, where ε is −0.13 + 5.3i at 3° from a and 0.77 + 4.7i along b."]}, "run_times": {"this_property": ["r²SCAN single point with independent-particle optics (9 atoms, 576 k-points, 144-point k-mesh for the optics, 144 bands, k·p interpolation between the k-points): 53 s on 16 vCPUs (AMD EPYC)."]}}